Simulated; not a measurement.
{"material": "amorphous Pr₀.₇Ta₀.₃O₁.₈ on GaN", "family": "amorphous insulators on GaN and silicon carbide", "design": {"channel": "GaN", "host": "Pr", "guest": "Ta", "share": 0.3, "nitrogen": 0}, "what": "one periodic stack of amorphous Pr₀.₇Ta₀.₃O₁.₈ and GaN(0001), with two interfaces", "formula": "Ga120Pr25Ta11H18N120O74", "method": "Quenched from the melt with the learned potential PET-MAD, and partly relaxed in r²SCAN (our DFT code) with the channel's inner planes held. The barriers use this stack's line-up, HSE06 edges for the channel, and dielectric-dependent PBE0 edges for the vibrating glass. The channel is two mirrored halves, whose backs are capped with hydrogen and face each other across a gap.", "check_against_measurements": {"summary": "Barriers for holes were compared with 18 photoemission values from three groups, mostly of simple oxides on GaN. A change of insulator within one group's values was 0.63 eV off, against 1.03 eV for predicting no change, but among the metal oxides alone it was hardly better than predicting no change. Barriers for electrons failed the same check (1.6 eV off, no better than no change), and oxynitrides, the interface's own dipole and the other properties are unchecked.", "properties": {"barrier for holes": {"bar": "missed, with an error in a change of 0.63 eV, where 0.5 was allowed and predicting no change gives 1.03", "least_change_taken_as_resolved": "0.65 eV"}}, "failed": {"barrier for electrons": "an error in a change of 1.63 eV, against a bar of 0.50 and 1.60 for predicting no change"}}, "known_limit": "Against 12 measured cases on GaN and SiC, ten of this method's conduction edges were within about 0.8 eV, as often high as low. MgO's was about 3 eV too low, and that of an oxide of Al and Ti 1.5 eV too high. So a change in the barrier for electrons between insulators was no better than predicting none. Where our DFT code holds a lanthanide's 4f shell in the core, it uses pslibrary's PAW files with an added f projector. That projector was set by agreement with VASP, so a repeat in VASP isn't wholly independent.", "caveats": ["The learned potential treated Pr as La. DFT has Pr with its 4f shell in the core, so the edges leave out any 4f levels.", "By our own rule, a cell is partly crystallised if its cations' strongest Bragg peak is over half a perfect crystal's. Glassy ones have 0.15 to 0.4 of it, and some lie between.", "The hybrid's gaps of these glasses can miss those of real films by about 2 eV either way. Silica's is 9.9 eV against a measured 8.9 (Afanas'ev and Stesmans, 2000), and MgO's barriers on GaN are 2.3 eV for holes and 0.1 for electrons, against a measured 1.2 and 2.8 (Supardan and colleagues, 2019)."], "quench_ps": 13.8, "partly_crystallised": false, "strongest_bragg_peak_of_the_cations": 0.376, "barriers_ev": {"electrons": 1.856, "holes": 0.433}, "r2scan_gap_at_one_k_point_ev": 2.126, "largest_force_left_ev_angstrom": 0.435, "structure_from_learned_potential": {"lattice_angstrom": [[9.567, 5.524, 0.0], [-9.567, 5.524, 0.0], [0.0, 0.0, 47.064]], "sites_fractional": [["Ga", 0.001, 0.4961, 0.595], ["Ga", 0.1706, 0.8329, 0.5985], ["Ga", 0.0021, 0.9989, 0.5963], ["Ga", 0.169, 0.3275, 0.5968], ["Ga", 0.3361, 0.6672, 0.5871], ["Ga", 0.3338, 0.1566, 0.596], ["Ga", 0.5039, 0.4993, 0.5945], ["Ga", 0.669, 0.8325, 0.5959], ["Ga", 0.4985, 0.9952, 0.596], ["Ga", 0.6673, 0.334, 0.5966], ["Ga", 0.8303, 0.6667, 0.5978], ["Ga", 0.8365, 0.1642, 0.5969], ["N", 0.1678, 0.6665, 0.5824], ["N", 0.3329, 0.9929, 0.5814], ["N", 0.1704, 0.1637, 0.5825], ["N", 0.3332, 0.4968, 0.583], ["N", 0.5042, 0.8325, 0.5811], ["N", 0.4985, 0.3296, 0.5827], ["N", 0.6662, 0.6662, 0.5815], ["N", 0.8343, 0.9983, 0.5829], ["N", 0.6686, 0.1648, 0.5842], ["N", 0.835, 0.5013, 0.5831], ["N", 0.0027, 0.8311, 0.584], ["N", 0.0029, 0.3286, 0.5824], ["Ga", 0.1646, 0.6675, 0.5401], ["Ga", 0.3327, 0.9987, 0.5407], ["Ga", 0.1672, 0.1657, 0.5411], ["Ga", 0.333, 0.4971, 0.5399], ["Ga", 0.503, 0.8357, 0.5395], ["Ga", 0.4997, 0.332, 0.541], ["Ga", 0.6674, 0.6671, 0.5406], ["Ga", 0.8339, 0.0002, 0.5411], ["Ga", 0.6674, 0.1668, 0.5416], ["Ga", 0.833, 0.5007, 0.5414], ["Ga", 0.0004, 0.8329, 0.5419], ["Ga", 0.0002, 0.3321, 0.541], ["N", 0.0, 0.5, 0.5274], ["N", 0.1667, 0.8333, 0.5274], ["N", 0.0, 0.0, 0.5274], ["N", 0.1667, 0.3333, 0.5274], ["N", 0.3333, 0.6667, 0.5274], ["N", 0.3333, 0.1667, 0.5274], ["N", 0.5, 0.5, 0.5274], ["N", 0.6667, 0.8333, 0.5274], ["N", 0.5, 0.0, 0.5274], ["N", 0.6667, 0.3333, 0.5274], ["N", 0.8333, 0.6667, 0.5274], ["N", 0.8333, 0.1667, 0.5274], ["Ga", 0.0, 0.5, 0.4858], ["Ga", 0.1667, 0.8333, 0.4858], ["Ga", 0.0, 0.0, 0.4858], ["Ga", 0.1667, 0.3333, 0.4858], ["Ga", 0.3333, 0.6667, 0.4858], ["Ga", 0.3333, 0.1667, 0.4858], ["Ga", 0.5, 0.5, 0.4858], ["Ga", 0.6667, 0.8333, 0.4858], ["Ga", 0.5, 0.0, 0.4858], ["Ga", 0.6667, 0.3333, 0.4858], ["Ga", 0.8333, 0.6667, 0.4858], ["Ga", 0.8333, 0.1667, 0.4858], ["N", 0.1667, 0.6667, 0.4722], ["N", 0.3333, 1.0, 0.4722], ["N", 0.1667, 0.1667, 0.4722], ["N", 0.3333, 0.5, 0.4722], ["N", 0.5, 0.8333, 0.4722], ["N", 0.5, 0.3333, 0.4722], ["N", 0.6667, 0.6667, 0.4722], ["N", 0.8333, 1.0, 0.4722], ["N", 0.6667, 0.1667, 0.4722], ["N", 0.8333, 0.5, 0.4722], ["N", 0.0, 0.8333, 0.4722], ["N", 1.0, 0.3333, 0.4722], ["Ga", 0.1667, 0.6667, 0.4306], ["Ga", 0.3333, 1.0, 0.4306], ["Ga", 0.1667, 0.1667, 0.4306], ["Ga", 0.3333, 0.5, 0.4306], ["Ga", 0.5, 0.8333, 0.4306], ["Ga", 0.5, 0.3333, 0.4306], ["Ga", 0.6667, 0.6667, 0.4306], ["Ga", 0.8333, 1.0, 0.4306], ["Ga", 0.6667, 0.1667, 0.4306], ["Ga", 0.8333, 0.5, 0.4306], ["Ga", 0.0, 0.8333, 0.4306], ["Ga", 1.0, 0.3333, 0.4306], ["N", 0.0, 0.5, 0.417], ["N", 0.1667, 0.8333, 0.417], ["N", 0.0, 0.0, 0.417], ["N", 0.1667, 0.3333, 0.417], ["N", 0.3333, 0.6667, 0.417], ["N", 0.3333, 0.1667, 0.417], ["N", 0.5, 0.5, 0.417], ["N", 0.6667, 0.8333, 0.417], ["N", 0.5, 0.0, 0.417], ["N", 0.6667, 0.3333, 0.417], ["N", 0.8333, 0.6667, 0.417], ["N", 0.8333, 0.1667, 0.417], ["Ga", 0.0, 0.5, 0.3754], ["Ga", 0.1667, 0.8333, 0.3754], ["Ga", 0.0, 0.0, 0.3754], ["Ga", 0.1667, 0.3333, 0.3754], ["Ga", 0.3333, 0.6667, 0.3754], ["Ga", 0.3333, 0.1667, 0.3754], ["Ga", 0.5, 0.5, 0.3754], ["Ga", 0.6667, 0.8333, 0.3754], ["Ga", 0.5, 0.0, 0.3754], ["Ga", 0.6667, 0.3333, 0.3754], ["Ga", 0.8333, 0.6667, 0.3754], ["Ga", 0.8333, 0.1667, 0.3754], ["N", 0.1667, 0.6667, 0.3618], ["N", 0.3333, 1.0, 0.3618], ["N", 0.1667, 0.1667, 0.3618], ["N", 0.3333, 0.5, 0.3618], ["N", 0.5, 0.8333, 0.3618], ["N", 0.5, 0.3333, 0.3618], ["N", 0.6667, 0.6667, 0.3618], ["N", 0.8333, 1.0, 0.3618], ["N", 0.6667, 0.1667, 0.3618], ["N", 0.8333, 0.5, 0.3618], ["N", 0.0, 0.8333, 0.3618], ["N", 1.0, 0.3333, 0.3618], ["H", 0.3333, 1.0, 0.3402], ["H", 0.1667, 0.1667, 0.3402], ["H", 0.3333, 0.5, 0.3402], ["H", 0.5, 0.8333, 0.3402], ["H", 0.6667, 0.6667, 0.3402], ["H", 0.6667, 0.1667, 0.3402], ["H", 0.8333, 0.5, 0.3402], ["H", 0.0, 0.8333, 0.3402], ["H", 1.0, 0.3333, 0.3402], ["Ga", 0.0001, 0.4978, 0.0101], ["Ga", 0.1693, 0.8354, 0.9976], ["Ga", 0.0009, 0.0029, 0.002], ["Ga", 0.1658, 0.334, 0.9987], ["Ga", 0.3336, 0.6631, 0.9974], ["Ga", 0.3356, 0.1685, 0.9991], ["Ga", 0.4991, 0.4988, 0.9971], ["Ga", 0.6646, 0.8291, 0.0018], ["Ga", 0.5053, 0.0046, 0.9999], ["Ga", 0.6677, 0.3324, 0.0002], ["Ga", 0.8381, 0.6672, 0.9998], ["Ga", 0.8319, 0.166, 0.0011], ["N", 0.1685, 0.6677, 0.0129], ["N", 0.3348, 0.9995, 0.0128], ["N", 0.1679, 0.1696, 0.0136], ["N", 0.3343, 0.4997, 0.0128], ["N", 0.4981, 0.8317, 0.0126], ["N", 0.5026, 0.3357, 0.0126], ["N", 0.668, 0.6636, 0.0128], ["N", 0.8311, 0.9985, 0.0142], ["N", 0.6688, 0.1683, 0.0147], ["N", 0.8328, 0.4993, 0.0149], ["N", 0.0037, 0.8355, 0.013], ["N", 0.9985, 0.3295, 0.0148], ["Ga", 0.1703, 0.6702, 0.0557], ["Ga", 0.3337, 0.0004, 0.0545], ["Ga", 0.1677, 0.1676, 0.055], ["Ga", 0.3341, 0.5002, 0.0543], ["Ga", 0.4994, 0.8332, 0.0547], ["Ga", 0.4999, 0.334, 0.0545], ["Ga", 0.6661, 0.6653, 0.0548], ["Ga", 0.8329, 0.9995, 0.0557], ["Ga", 0.6666, 0.1668, 0.0556], ["Ga", 0.8306, 0.4997, 0.0566], ["Ga", 0.001, 0.8335, 0.0549], ["Ga", 0.0002, 0.3302, 0.0566], ["N", 0.0, 0.5, 0.0688], ["N", 0.1667, 0.8333, 0.0688], ["N", 0.0, 0.0, 0.0688], ["N", 0.1667, 0.3333, 0.0688], ["N", 0.3333, 0.6667, 0.0688], ["N", 0.3333, 0.1667, 0.0688], ["N", 0.5, 0.5, 0.0688], ["N", 0.6667, 0.8333, 0.0688], ["N", 0.5, 0.0, 0.0688], ["N", 0.6667, 0.3333, 0.0688], ["N", 0.8333, 0.6667, 0.0688], ["N", 0.8333, 0.1667, 0.0688], ["Ga", 0.0, 0.5, 0.1104], ["Ga", 0.1667, 0.8333, 0.1104], ["Ga", 0.0, 0.0, 0.1104], ["Ga", 0.1667, 0.3333, 0.1104], ["Ga", 0.3333, 0.6667, 0.1104], ["Ga", 0.3333, 0.1667, 0.1104], ["Ga", 0.5, 0.5, 0.1104], ["Ga", 0.6667, 0.8333, 0.1104], ["Ga", 0.5, 0.0, 0.1104], ["Ga", 0.6667, 0.3333, 0.1104], ["Ga", 0.8333, 0.6667, 0.1104], ["Ga", 0.8333, 0.1667, 0.1104], ["N", 0.1667, 0.6667, 0.124], ["N", 0.3333, 1.0, 0.124], ["N", 0.1667, 0.1667, 0.124], ["N", 0.3333, 0.5, 0.124], ["N", 0.5, 0.8333, 0.124], ["N", 0.5, 0.3333, 0.124], ["N", 0.6667, 0.6667, 0.124], ["N", 0.8333, 1.0, 0.124], ["N", 0.6667, 0.1667, 0.124], ["N", 0.8333, 0.5, 0.124], ["N", 0.0, 0.8333, 0.124], ["N", 1.0, 0.3333, 0.124], ["Ga", 0.1667, 0.6667, 0.1656], ["Ga", 0.3333, 1.0, 0.1656], ["Ga", 0.1667, 0.1667, 0.1656], ["Ga", 0.3333, 0.5, 0.1656], ["Ga", 0.5, 0.8333, 0.1656], ["Ga", 0.5, 0.3333, 0.1656], ["Ga", 0.6667, 0.6667, 0.1656], ["Ga", 0.8333, 1.0, 0.1656], ["Ga", 0.6667, 0.1667, 0.1656], ["Ga", 0.8333, 0.5, 0.1656], ["Ga", 0.0, 0.8333, 0.1656], ["Ga", 1.0, 0.3333, 0.1656], ["N", 0.0, 0.5, 0.1792], ["N", 0.1667, 0.8333, 0.1792], ["N", 0.0, 0.0, 0.1792], ["N", 0.1667, 0.3333, 0.1792], ["N", 0.3333, 0.6667, 0.1792], ["N", 0.3333, 0.1667, 0.1792], ["N", 0.5, 0.5, 0.1792], ["N", 0.6667, 0.8333, 0.1792], ["N", 0.5, 0.0, 0.1792], ["N", 0.6667, 0.3333, 0.1792], ["N", 0.8333, 0.6667, 0.1792], ["N", 0.8333, 0.1667, 0.1792], ["Ga", 0.0, 0.5, 0.2207], ["Ga", 0.1667, 0.8333, 0.2207], ["Ga", 0.0, 0.0, 0.2207], ["Ga", 0.1667, 0.3333, 0.2207], ["Ga", 0.3333, 0.6667, 0.2207], ["Ga", 0.3333, 0.1667, 0.2207], ["Ga", 0.5, 0.5, 0.2207], ["Ga", 0.6667, 0.8333, 0.2207], ["Ga", 0.5, 0.0, 0.2207], ["Ga", 0.6667, 0.3333, 0.2207], ["Ga", 0.8333, 0.6667, 0.2207], ["Ga", 0.8333, 0.1667, 0.2207], ["N", 0.1667, 0.6667, 0.2343], ["N", 0.3333, 1.0, 0.2343], ["N", 0.1667, 0.1667, 0.2343], ["N", 0.3333, 0.5, 0.2343], ["N", 0.5, 0.8333, 0.2343], ["N", 0.5, 0.3333, 0.2343], ["N", 0.6667, 0.6667, 0.2343], ["N", 0.8333, 1.0, 0.2343], ["N", 0.6667, 0.1667, 0.2343], ["N", 0.8333, 0.5, 0.2343], ["N", 0.0, 0.8333, 0.2343], ["N", 1.0, 0.3333, 0.2343], ["H", 0.3333, 1.0, 0.256], ["H", 0.1667, 0.1667, 0.256], ["H", 0.3333, 0.5, 0.256], ["H", 0.5, 0.8333, 0.256], ["H", 0.6667, 0.6667, 0.256], ["H", 0.6667, 0.1667, 0.256], ["H", 0.8333, 0.5, 0.256], ["H", 0.0, 0.8333, 0.256], ["H", 1.0, 0.3333, 0.256], ["O", 0.4631, 0.9455, 0.633], ["Pr", 0.4343, 0.075, 0.863], ["O", 0.2033, 0.6146, 0.9042], ["O", 0.1708, 0.8258, 0.9582], ["O", 0.4125, 0.5112, 0.7455], ["O", 0.0223, 0.4855, 0.6329], ["Pr", 0.7966, 0.4328, 0.8705], ["O", 0.7318, 0.8779, 0.8249], ["O", 0.5563, 0.6522, 0.8853], ["O", 0.6996, 0.3312, 0.9617], ["Pr", 0.8817, 0.1648, 0.8175], ["O", 0.8046, 0.692, 0.6351], ["O", 0.3286, 0.8293, 0.688], ["Pr", 0.6746, 0.918, 0.8725], ["O", 0.2821, 0.5997, 0.841], ["O", 0.8994, 0.6286, 0.9048], ["O", 0.4365, 0.8477, 0.8807], ["O", 0.1363, 0.5976, 0.719], ["O", 0.9789, 0.6059, 0.6774], ["Pr", 0.4729, 0.3091, 0.6628], ["Ta", 0.6055, 0.6732, 0.6576], ["O", 0.5518, 0.5742, 0.822], ["Ta", 0.7516, 0.7246, 0.8162], ["Pr", 0.1328, 0.0344, 0.7973], ["Pr", 0.255, 0.2872, 0.7227], ["O", 0.6582, 0.0949, 0.8478], ["O", 0.6063, 0.4436, 0.894], ["Pr", 0.2845, 0.4729, 0.7963], ["O", 0.8385, 0.3411, 0.9144], ["O", 0.8572, 0.646, 0.9618], ["O", 0.2316, 0.0137, 0.6847], ["O", 0.6808, 0.83, 0.9608], ["O", 0.5121, 0.5095, 0.6343], ["Ta", 0.5395, 0.5029, 0.8621], ["O", 0.315, 0.6817, 0.7783], ["O", 0.1849, 0.3079, 0.6364], ["O", 0.9311, 0.0572, 0.7811], ["O", 0.7093, 0.0331, 0.9165], ["Pr", 0.5999, 0.1878, 0.7316], ["O", 0.1764, 0.2188, 0.9036], ["O", 0.4973, 0.5107, 0.9579], ["O", 0.5393, 0.1424, 0.9095], ["O", 0.1529, 0.2457, 0.8218], ["O", 0.7838, 0.1402, 0.7288], ["Pr", 0.4202, 0.9089, 0.7961], ["Pr", 0.0011, 0.574, 0.9384], ["O", 0.707, 0.1977, 0.7856], ["Pr", 0.1703, 0.0336, 0.9322], ["O", 0.9766, 0.7733, 0.7201], ["Pr", 0.4104, 0.7187, 0.7305], ["Pr", 0.9841, 0.8334, 0.6663], ["O", 0.3502, 0.1248, 0.634], ["O", 0.718, 0.6803, 0.6877], ["O", 0.8256, 0.1516, 0.9613], ["Ta", 0.1564, 0.2068, 0.8628], ["Ta", 0.6279, 0.298, 0.8042], ["O", 0.4452, 0.1258, 0.8096], ["Pr", 0.695, 0.6253, 0.9282], ["Pr", 0.8477, 0.9733, 0.7362], ["O", 0.803, 0.4131, 0.7135], ["Pr", 0.6326, 0.5632, 0.7378], ["O", 0.6669, 0.3463, 0.6355], ["Pr", 0.1931, 0.6013, 0.666], ["Pr", 0.2977, 0.4596, 0.9293], ["O", 0.9422, 0.5562, 0.7591], ["Pr", 0.8344, 0.3538, 0.6641], ["Ta", 0.8184, 0.9843, 0.9422], ["O", 0.8634, 0.173, 0.6375], ["O", 0.5699, 0.339, 0.8438], ["O", 0.0465, 0.6287, 0.8571], ["O", 0.3411, 0.3876, 0.8635], ["O", 0.651, 0.8288, 0.6353], ["O", 0.9838, 0.0139, 0.9622], ["O", 0.4403, 0.633, 0.6776], ["O", 0.1437, 0.354, 0.9612], ["O", 0.3251, 0.1681, 0.9608], ["Pr", 0.9509, 0.339, 0.7539], ["O", 0.0042, 0.0202, 0.6353], ["O", 0.0366, 0.41, 0.7998], ["Ta", 0.0201, 0.1834, 0.6577], ["O", 0.3238, 0.6624, 0.9585], ["O", 0.4882, 0.3376, 0.7116], ["O", 0.2054, 0.0991, 0.7498], ["O", 0.9579, 0.8106, 0.8203], ["Ta", 0.9652, 0.5964, 0.719], ["Ta", 0.6859, 0.1942, 0.9352], ["O", 0.1884, 0.0611, 0.8545], ["O", 0.6355, 0.791, 0.7346], ["O", 0.2771, 0.8519, 0.8388], ["O", 0.2212, 0.896, 0.8975], ["O", 0.5218, 0.1291, 0.6805], ["O", 0.7589, 0.7018, 0.7778], ["O", 0.7608, 0.6372, 0.8537], ["O", 0.0041, 0.0774, 0.6906], ["O", 0.5377, 0.0323, 0.9613], ["O", 0.1443, 0.3327, 0.7552], ["Pr", 0.3763, 0.8575, 0.9308], ["O", 0.9591, 0.125, 0.8623], ["Ta", 0.2492, 0.7029, 0.8663], ["Ta", 0.36, 0.9748, 0.662], ["Pr", 0.2269, 0.9214, 0.7316], ["O", 0.5942, 0.3646, 0.771], ["O", 0.8525, 0.8947, 0.9111], ["O", 0.8081, 0.4396, 0.8185], ["O", 0.0462, 0.3416, 0.6807], ["Pr", 0.0469, 0.632, 0.8037], ["Pr", 0.0096, 0.8142, 0.8709], ["O", 0.1934, 0.8679, 0.781], ["O", 0.1774, 0.8261, 0.6382], ["O", 0.447, 0.9583, 0.7464]]}, "structure_after_r2scan": {"lattice_angstrom": [[9.567, 5.524, 0.0], [-9.567, 5.524, 0.0], [0.0, 0.0, 47.064]], "sites_fractional": [["Ga", 0.0003, 0.4966, 0.5968], ["Ga", 0.1702, 0.8343, 0.5993], ["Ga", 0.003, 0.0011, 0.5963], ["Ga", 0.1695, 0.3282, 0.5974], ["Ga", 0.3361, 0.6684, 0.5882], ["Ga", 0.3335, 0.1586, 0.5962], ["Ga", 0.5047, 0.5021, 0.5949], ["Ga", 0.6695, 0.8347, 0.5959], ["Ga", 0.4979, 0.9972, 0.5974], ["Ga", 0.6679, 0.3361, 0.5985], ["Ga", 0.8297, 0.6694, 0.5986], ["Ga", 0.8363, 0.1666, 0.5976], ["N", 0.167, 0.6668, 0.583], ["N", 0.3328, 0.9941, 0.5818], ["N", 0.1708, 0.1652, 0.5822], ["N", 0.3334, 0.498, 0.583], ["N", 0.5035, 0.835, 0.5816], ["N", 0.5, 0.332, 0.5833], ["N", 0.666, 0.6684, 0.5814], ["N", 0.8348, 0.0011, 0.583], ["N", 0.6684, 0.1669, 0.5848], ["N", 0.8348, 0.5029, 0.584], ["N", 0.0027, 0.8327, 0.5841], ["N", 0.0032, 0.3301, 0.5829], ["Ga", 0.1642, 0.6673, 0.5407], ["Ga", 0.3327, 0.9988, 0.5412], ["Ga", 0.1673, 0.1661, 0.5412], ["Ga", 0.3329, 0.4973, 0.5404], ["Ga", 0.5027, 0.8361, 0.5401], ["Ga", 0.5002, 0.3323, 0.5415], ["Ga", 0.6675, 0.6674, 0.5408], ["Ga", 0.834, 0.0008, 0.5414], ["Ga", 0.6672, 0.1672, 0.5422], ["Ga", 0.8329, 0.5007, 0.5421], ["Ga", 0.0004, 0.833, 0.5422], ["Ga", 0.0003, 0.3324, 0.5415], ["N", 0.0, 0.5, 0.5274], ["N", 0.1667, 0.8333, 0.5274], ["N", 0.0, 0.0, 0.5274], ["N", 0.1667, 0.3333, 0.5274], ["N", 0.3333, 0.6667, 0.5274], ["N", 0.3333, 0.1667, 0.5274], ["N", 0.5, 0.5, 0.5274], ["N", 0.6667, 0.8333, 0.5274], ["N", 0.5, 0.0, 0.5274], ["N", 0.6667, 0.3333, 0.5274], ["N", 0.8333, 0.6667, 0.5274], ["N", 0.8333, 0.1667, 0.5274], ["Ga", 0.0, 0.5, 0.4858], ["Ga", 0.1667, 0.8333, 0.4858], ["Ga", 0.0, 0.0, 0.4858], ["Ga", 0.1667, 0.3333, 0.4858], ["Ga", 0.3333, 0.6667, 0.4858], ["Ga", 0.3333, 0.1667, 0.4858], ["Ga", 0.5, 0.5, 0.4858], ["Ga", 0.6667, 0.8333, 0.4858], ["Ga", 0.5, 0.0, 0.4858], ["Ga", 0.6667, 0.3333, 0.4858], ["Ga", 0.8333, 0.6667, 0.4858], ["Ga", 0.8333, 0.1667, 0.4858], ["N", 0.1667, 0.6667, 0.4722], ["N", 0.3333, 1.0, 0.4722], ["N", 0.1667, 0.1667, 0.4722], ["N", 0.3333, 0.5, 0.4722], ["N", 0.5, 0.8333, 0.4722], ["N", 0.5, 0.3333, 0.4722], ["N", 0.6667, 0.6667, 0.4722], ["N", 0.8333, 1.0, 0.4722], ["N", 0.6667, 0.1667, 0.4722], ["N", 0.8333, 0.5, 0.4722], ["N", 0.0, 0.8333, 0.4722], ["N", 1.0, 0.3333, 0.4722], ["Ga", 0.1667, 0.6667, 0.4306], ["Ga", 0.3333, 1.0, 0.4306], ["Ga", 0.1667, 0.1667, 0.4306], ["Ga", 0.3333, 0.5, 0.4306], ["Ga", 0.5, 0.8333, 0.4306], ["Ga", 0.5, 0.3333, 0.4306], ["Ga", 0.6667, 0.6667, 0.4306], ["Ga", 0.8333, 1.0, 0.4306], ["Ga", 0.6667, 0.1667, 0.4306], ["Ga", 0.8333, 0.5, 0.4306], ["Ga", 0.0, 0.8333, 0.4306], ["Ga", 1.0, 0.3333, 0.4306], ["N", 0.0, 0.5, 0.417], ["N", 0.1667, 0.8333, 0.417], ["N", 0.0, 0.0, 0.417], ["N", 0.1667, 0.3333, 0.417], ["N", 0.3333, 0.6667, 0.417], ["N", 0.3333, 0.1667, 0.417], ["N", 0.5, 0.5, 0.417], ["N", 0.6667, 0.8333, 0.417], ["N", 0.5, 0.0, 0.417], ["N", 0.6667, 0.3333, 0.417], ["N", 0.8333, 0.6667, 0.417], ["N", 0.8333, 0.1667, 0.417], ["Ga", 0.0, 0.5, 0.3754], ["Ga", 0.1667, 0.8333, 0.3754], ["Ga", 0.0, 0.0, 0.3754], ["Ga", 0.1667, 0.3333, 0.3754], ["Ga", 0.3333, 0.6667, 0.3754], ["Ga", 0.3333, 0.1667, 0.3754], ["Ga", 0.5, 0.5, 0.3754], ["Ga", 0.6667, 0.8333, 0.3754], ["Ga", 0.5, 0.0, 0.3754], ["Ga", 0.6667, 0.3333, 0.3754], ["Ga", 0.8333, 0.6667, 0.3754], ["Ga", 0.8333, 0.1667, 0.3754], ["N", 0.1667, 0.6667, 0.3618], ["N", 0.3333, 1.0, 0.3618], ["N", 0.1667, 0.1667, 0.3618], ["N", 0.3333, 0.5, 0.3618], ["N", 0.5, 0.8333, 0.3618], ["N", 0.5, 0.3333, 0.3618], ["N", 0.6667, 0.6667, 0.3618], ["N", 0.8333, 1.0, 0.3618], ["N", 0.6667, 0.1667, 0.3618], ["N", 0.8333, 0.5, 0.3618], ["N", 0.0, 0.8333, 0.3618], ["N", 1.0, 0.3333, 0.3618], ["H", 0.3333, 1.0, 0.3402], ["H", 0.1667, 0.1667, 0.3402], ["H", 0.3333, 0.5, 0.3402], ["H", 0.5, 0.8333, 0.3402], ["H", 0.6667, 0.6667, 0.3402], ["H", 0.6667, 0.1667, 0.3402], ["H", 0.8333, 0.5, 0.3402], ["H", 0.0, 0.8333, 0.3402], ["H", 1.0, 0.3333, 0.3402], ["Ga", 0.0017, 0.4993, 0.0096], ["Ga", 0.1623, 0.8302, 0.9989], ["Ga", 0.999, 0.0021, 0.0003], ["Ga", 0.1727, 0.333, 0.9973], ["Ga", 0.3335, 0.6681, 0.9975], ["Ga", 0.3348, 0.1595, 0.9984], ["Ga", 0.497, 0.501, 0.9958], ["Ga", 0.6642, 0.8306, 0.0011], ["Ga", 0.5062, 0.0049, 0.999], ["Ga", 0.6687, 0.3337, 0.9995], ["Ga", 0.8322, 0.6671, 0.9998], ["Ga", 0.8322, 0.1675, 0.9998], ["N", 0.1685, 0.6673, 0.0144], ["N", 0.3338, 0.9931, 0.0134], ["N", 0.1691, 0.1657, 0.0129], ["N", 0.3335, 0.502, 0.0125], ["N", 0.5001, 0.8343, 0.0128], ["N", 0.5003, 0.3344, 0.0114], ["N", 0.6638, 0.6642, 0.013], ["N", 0.8312, 0.0001, 0.0137], ["N", 0.6697, 0.1695, 0.0144], ["N", 0.8336, 0.5005, 0.0146], ["N", 0.9981, 0.835, 0.0133], ["N", 0.0031, 0.3311, 0.013], ["Ga", 0.1704, 0.6699, 0.0559], ["Ga", 0.3337, 0.9994, 0.0545], ["Ga", 0.1677, 0.1669, 0.0544], ["Ga", 0.3339, 0.5007, 0.0538], ["Ga", 0.4996, 0.8336, 0.0544], ["Ga", 0.4993, 0.3339, 0.0537], ["Ga", 0.6651, 0.6655, 0.0546], ["Ga", 0.8329, 0.9996, 0.0551], ["Ga", 0.6664, 0.1666, 0.0552], ["Ga", 0.8308, 0.5, 0.0562], ["Ga", 0.0001, 0.8338, 0.0547], ["Ga", 0.0007, 0.3301, 0.0556], ["N", 0.0, 0.5, 0.0688], ["N", 0.1667, 0.8333, 0.0688], ["N", 0.0, 0.0, 0.0688], ["N", 0.1667, 0.3333, 0.0688], ["N", 0.3333, 0.6667, 0.0688], ["N", 0.3333, 0.1667, 0.0688], ["N", 0.5, 0.5, 0.0688], ["N", 0.6667, 0.8333, 0.0688], ["N", 0.5, 0.0, 0.0688], ["N", 0.6667, 0.3333, 0.0688], ["N", 0.8333, 0.6667, 0.0688], ["N", 0.8333, 0.1667, 0.0688], ["Ga", 0.0, 0.5, 0.1104], ["Ga", 0.1667, 0.8333, 0.1104], ["Ga", 0.0, 0.0, 0.1104], ["Ga", 0.1667, 0.3333, 0.1104], ["Ga", 0.3333, 0.6667, 0.1104], ["Ga", 0.3333, 0.1667, 0.1104], ["Ga", 0.5, 0.5, 0.1104], ["Ga", 0.6667, 0.8333, 0.1104], ["Ga", 0.5, 0.0, 0.1104], ["Ga", 0.6667, 0.3333, 0.1104], ["Ga", 0.8333, 0.6667, 0.1104], ["Ga", 0.8333, 0.1667, 0.1104], ["N", 0.1667, 0.6667, 0.124], ["N", 0.3333, 1.0, 0.124], ["N", 0.1667, 0.1667, 0.124], ["N", 0.3333, 0.5, 0.124], ["N", 0.5, 0.8333, 0.124], ["N", 0.5, 0.3333, 0.124], ["N", 0.6667, 0.6667, 0.124], ["N", 0.8333, 1.0, 0.124], ["N", 0.6667, 0.1667, 0.124], ["N", 0.8333, 0.5, 0.124], ["N", 0.0, 0.8333, 0.124], ["N", 1.0, 0.3333, 0.124], ["Ga", 0.1667, 0.6667, 0.1656], ["Ga", 0.3333, 1.0, 0.1656], ["Ga", 0.1667, 0.1667, 0.1656], ["Ga", 0.3333, 0.5, 0.1656], ["Ga", 0.5, 0.8333, 0.1656], ["Ga", 0.5, 0.3333, 0.1656], ["Ga", 0.6667, 0.6667, 0.1656], ["Ga", 0.8333, 1.0, 0.1656], ["Ga", 0.6667, 0.1667, 0.1656], ["Ga", 0.8333, 0.5, 0.1656], ["Ga", 0.0, 0.8333, 0.1656], ["Ga", 1.0, 0.3333, 0.1656], ["N", 0.0, 0.5, 0.1792], ["N", 0.1667, 0.8333, 0.1792], ["N", 0.0, 0.0, 0.1792], ["N", 0.1667, 0.3333, 0.1792], ["N", 0.3333, 0.6667, 0.1792], ["N", 0.3333, 0.1667, 0.1792], ["N", 0.5, 0.5, 0.1792], ["N", 0.6667, 0.8333, 0.1792], ["N", 0.5, 0.0, 0.1792], ["N", 0.6667, 0.3333, 0.1792], ["N", 0.8333, 0.6667, 0.1792], ["N", 0.8333, 0.1667, 0.1792], ["Ga", 0.0, 0.5, 0.2207], ["Ga", 0.1667, 0.8333, 0.2207], ["Ga", 0.0, 0.0, 0.2207], ["Ga", 0.1667, 0.3333, 0.2207], ["Ga", 0.3333, 0.6667, 0.2207], ["Ga", 0.3333, 0.1667, 0.2207], ["Ga", 0.5, 0.5, 0.2207], ["Ga", 0.6667, 0.8333, 0.2207], ["Ga", 0.5, 0.0, 0.2207], ["Ga", 0.6667, 0.3333, 0.2207], ["Ga", 0.8333, 0.6667, 0.2207], ["Ga", 0.8333, 0.1667, 0.2207], ["N", 0.1667, 0.6667, 0.2343], ["N", 0.3333, 1.0, 0.2343], ["N", 0.1667, 0.1667, 0.2343], ["N", 0.3333, 0.5, 0.2343], ["N", 0.5, 0.8333, 0.2343], ["N", 0.5, 0.3333, 0.2343], ["N", 0.6667, 0.6667, 0.2343], ["N", 0.8333, 1.0, 0.2343], ["N", 0.6667, 0.1667, 0.2343], ["N", 0.8333, 0.5, 0.2343], ["N", 0.0, 0.8333, 0.2343], ["N", 1.0, 0.3333, 0.2343], ["H", 0.3333, 1.0, 0.256], ["H", 0.1667, 0.1667, 0.256], ["H", 0.3333, 0.5, 0.256], ["H", 0.5, 0.8333, 0.256], ["H", 0.6667, 0.6667, 0.256], ["H", 0.6667, 0.1667, 0.256], ["H", 0.8333, 0.5, 0.256], ["H", 0.0, 0.8333, 0.256], ["H", 1.0, 0.3333, 0.256], ["O", 0.4647, 0.96, 0.6348], ["Pr", 0.4052, 0.093, 0.8637], ["O", 0.1736, 0.6354, 0.9063], ["O", 0.1307, 0.7888, 0.9612], ["O", 0.393, 0.537, 0.7471], ["O", 0.0179, 0.4837, 0.6345], ["Pr", 0.7792, 0.4631, 0.8696], ["O", 0.727, 0.904, 0.8277], ["O", 0.5147, 0.656, 0.8874], ["O", 0.7083, 0.3354, 0.9617], ["Pr", 0.8507, 0.1695, 0.818], ["O", 0.7998, 0.7003, 0.6351], ["O", 0.3216, 0.8413, 0.69], ["Pr", 0.6272, 0.9177, 0.8726], ["O", 0.2574, 0.6174, 0.8433], ["O", 0.8756, 0.6452, 0.9045], ["O", 0.4011, 0.8669, 0.8849], ["O", 0.1301, 0.5997, 0.7182], ["O", 0.9702, 0.6105, 0.6774], ["Pr", 0.4649, 0.317, 0.6627], ["Ta", 0.6008, 0.6834, 0.6575], ["O", 0.5394, 0.6044, 0.8222], ["Ta", 0.7411, 0.749, 0.8168], ["Pr", 0.1087, 0.0562, 0.7965], ["Pr", 0.2387, 0.3261, 0.7236], ["O", 0.5987, 0.0729, 0.8434], ["O", 0.5798, 0.4567, 0.8936], ["Pr", 0.259, 0.4919, 0.7987], ["O", 0.8159, 0.3483, 0.9108], ["O", 0.8211, 0.6405, 0.962], ["O", 0.2183, 0.0202, 0.6831], ["O", 0.6773, 0.8367, 0.9601], ["O", 0.5121, 0.5159, 0.6345], ["Ta", 0.5187, 0.5205, 0.861], ["O", 0.2949, 0.7089, 0.7819], ["O", 0.1864, 0.3065, 0.6363], ["O", 0.9038, 0.0714, 0.78], ["O", 0.7089, 0.0487, 0.9146], ["Pr", 0.5854, 0.2169, 0.7324], ["O", 0.1836, 0.287, 0.8995], ["O", 0.4879, 0.5204, 0.9572], ["O", 0.523, 0.1506, 0.91], ["O", 0.1211, 0.2568, 0.8192], ["O", 0.7742, 0.1751, 0.7264], ["Pr", 0.4067, 0.9453, 0.7979], ["Pr", 0.9651, 0.5756, 0.9379], ["O", 0.6845, 0.2174, 0.7862], ["Pr", 0.1771, 0.1219, 0.9313], ["O", 0.9808, 0.7909, 0.7187], ["Pr", 0.3899, 0.7463, 0.7346], ["Pr", 0.9767, 0.8407, 0.6674], ["O", 0.3452, 0.129, 0.6342], ["O", 0.7139, 0.7013, 0.6883], ["O", 0.8299, 0.1602, 0.96], ["Ta", 0.1344, 0.2357, 0.86], ["Ta", 0.608, 0.3242, 0.8035], ["O", 0.4201, 0.1569, 0.8097], ["Pr", 0.6782, 0.6416, 0.9265], ["Pr", 0.8279, 0.0043, 0.7338], ["O", 0.7952, 0.4335, 0.7152], ["Pr", 0.6146, 0.5919, 0.7378], ["O", 0.6688, 0.3489, 0.6375], ["Pr", 0.1897, 0.614, 0.6677], ["Pr", 0.3019, 0.5105, 0.9279], ["O", 0.9504, 0.5861, 0.7595], ["Pr", 0.8334, 0.3577, 0.6676], ["Ta", 0.8102, 0.9907, 0.9405], ["O", 0.8623, 0.1801, 0.6385], ["O", 0.5532, 0.3615, 0.844], ["O", 0.0242, 0.6527, 0.8585], ["O", 0.3244, 0.4083, 0.8545], ["O", 0.6469, 0.8377, 0.6348], ["O", 0.9758, 0.0161, 0.9606], ["O", 0.4311, 0.6418, 0.6752], ["O", 0.1777, 0.3259, 0.9587], ["O", 0.3265, 0.1171, 0.961], ["Pr", 0.9284, 0.3612, 0.7583], ["O", 0.0045, 0.0246, 0.6349], ["O", 0.0118, 0.4268, 0.8043], ["Ta", 0.0169, 0.1842, 0.6575], ["O", 0.3203, 0.681, 0.9592], ["O", 0.47, 0.3611, 0.7106], ["O", 0.191, 0.1309, 0.7496], ["O", 0.9452, 0.8313, 0.8214], ["Ta", 0.9644, 0.6122, 0.7191], ["Ta", 0.6763, 0.1981, 0.9329], ["O", 0.1601, 0.0839, 0.8551], ["O", 0.6186, 0.8128, 0.7343], ["O", 0.2545, 0.8726, 0.8408], ["O", 0.1973, 0.9516, 0.9015], ["O", 0.5091, 0.1413, 0.683], ["O", 0.7435, 0.7196, 0.7784], ["O", 0.7397, 0.6609, 0.855], ["O", 0.9744, 0.0643, 0.6894], ["O", 0.5399, 0.0337, 0.9605], ["O", 0.1243, 0.3577, 0.7581], ["Pr", 0.3339, 0.894, 0.9337], ["O", 0.9394, 0.1608, 0.8629], ["Ta", 0.2219, 0.7194, 0.8681], ["Ta", 0.354, 0.9844, 0.6632], ["Pr", 0.2148, 0.956, 0.7329], ["O", 0.5807, 0.3889, 0.7693], ["O", 0.8383, 0.902, 0.9084], ["O", 0.7863, 0.4683, 0.8173], ["O", 0.0641, 0.3442, 0.6824], ["Pr", 0.0415, 0.6642, 0.8053], ["Pr", 0.9882, 0.8428, 0.8729], ["O", 0.1759, 0.8935, 0.7815], ["O", 0.1759, 0.827, 0.6389], ["O", 0.4326, 0.9858, 0.7477]]}, "definitions": "The barrier for holes is the channel's valence edge less the insulator's, and that for electrons is the insulator's conduction edge less the channel's. By our own rule, the glass's valence edge passes over one filled level for every 20 anions, which in oxides usually puts it 0.2 to 0.7 eV under the highest, and with nitrogen can put it further. Its conduction edge passes over up to as many empty levels that are spread over fewer than ten atoms.", "run_times": ["r²SCAN and HSE06 on the channel's crystal in our DFT code (4 atoms): 11 s on 16 vCPUs (Intel Xeon).", "melt, quench and vibrations of the glass with PET-MAD, 6 runs (95 atoms): 2,023 to 2,176 s each on 4 vCPUs (AMD EPYC).", "r²SCAN relaxation of the glass in our DFT code, 6 runs (95 atoms): 211 to 457 s each on 16 vCPUs (Intel Xeon).", "levels of the glass in our DFT code, once with HSE06 and twice with dielectric-dependent PBE0, 6 runs (95 atoms): 240 to 368 s each on 16 vCPUs (AMD EPYC, Intel Xeon).", "melt and quench of the insulator on the channel with PET-MAD, 10 runs (278 atoms): 973 to 2,701 s each on 16 vCPUs (AMD EPYC).", "r²SCAN relaxation of the stack in our DFT code, 10 runs (368 atoms): 512 to 1,136 s each on 16 vCPUs (Intel Xeon)."]}